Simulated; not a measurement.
{"formula": "YOF", "space_group": "P4/nmm", "property": "point defect", "of": {"defect": "interstitial F"}, "method": {"name": "HSE06 supercell at one k-point, with the atoms held where r²SCAN left them after a search in PBEsol, and corrected for its size", "program": "VASP 6.6.1, with our DFT code for the band gap and the permittivities, and pydefect 0.10.1 for the correction", "known_error": "This sort of defect wasn't checked systematically, but donors' levels deeper than 0.1 eV were 0.3 eV from measured ones on average, and anion vacancies' 0.5 eV."}, "notes": ["Charges from +1 to −1 were calculated, in a supercell of 60 atoms whose images lie 10.2 Å apart. There, at one mean-value k-point, away from Γ, VASP relaxed nine defect structures with PBEsol, and then, with r²SCAN, the best at each charge that the defect held. A relaxation stops, often at its first step in the second functional, once it is predicted to gain under 4 meV more in the first or 8 meV in the second, and that gain is counted. One that runs out of steps may have up to 50 meV left. The size correction (after Kumagai and Oba) uses a static permittivity of 9.2 to 15.8 by axis.", "Only its likeliest places were calculated, so a lower one may have been missed. Only the nearest neighbours are listed, so longer bonds may be left out.", "The remaining notes are on the crystal's structure and ground state.", "A real form can lie above another if it is made at high pressure or temperature. DFT can also misrank two forms, as r²SCAN puts rutile above anatase, and hcp Co above bcc.", "The gap in r²SCAN is typically 20 to 30% too narrow, by our tests."], "caution": "Some of these results are doubtful; see the notes after them.", "values": {"host_band_gap_eV": 6.64, "stable_charges": null, "transition_levels": [{"charges": "+1/-1", "above_valence_band_eV": null, "below_conduction_band_eV": null}]}, "structure": {"origin_choice": 2, "cell": {"a": 3.833, "c": 5.45}, "sites": [["Y", "2c", 0.25, 0.25, 0.2113], ["O", "2a", 0.75, 0.25, 0], ["F", "2b", 0.75, 0.25, 0.5]], "relaxed_in": "r²SCAN", "starting_structure": "a calculated one from the Materials Project"}, "ground_state": {"method": "r²SCAN", "program": "our DFT code", "energy_above_hull_meV_per_atom": 17, "magnetic_order": "none"}, "notes_on_the_results": {"notes": ["VASP then ran HSE06 on two of the defect's structures and on the perfect cell, with the atoms held. Those are the states that were stable in r²SCAN or might become so, and the hybrid hasn't tested any other charge. The valence-band top is the perfect cell's highest level, moved by r²SCAN's step from its k-point to the true top, and the gap of 6.6 eV is HSE06's by our DFT code.", "As the Fermi level rises through the gap, the defect's charge seems to go from +1 to −1. (+1/−1) isn't settled: at a charge of 0, not every starting structure settled in the search for a distortion that traps its hole. Whatever that state's energy, the charges +1 and −1 cross 0.24 eV above the valence-band top and 6.40 eV below the conduction-band bottom, so the acceptor level is at least that deep. The charge of +1 may not be stable at all, since the state at a charge of 0 may lie lower.", "Counting from the valence-band top, the study from r²SCAN's energies, in the same gap, has (+1/−1) unsettled at 0.18 eV.", "At a charge of −1, it has 5 Y at 2.34 to 2.71 Å, 4 F at 2.42 Å and 4 O at 2.76 Å. At a charge of +1, it has 1 O at 2.04 Å, 2 Y at 2.22 Å and 1 F at 2.44 Å, and one O atom has moved 1.7 Å away from it.", "At a charge of +1, HSE06 leaves a force of 1.4 eV/Å, net of any in the perfect cell, on an atom, so that state might gain up to some tenths of an eV by relaxing.", "At a charge of +1 at least one starting structure didn't settle, or rearranged the whole cell, and is left out. Not every starting structure settled in the search for a distortion that traps a hole at a charge of −1, so a lower state at a charge of 0 may have been missed.", "HSE06 often makes so wide a gap too narrow, by a few tenths of an eV or, in the widest, by over 2 eV, so levels may lie further from one edge or both than is given, and one just inside the true gap may be missed.", "The remaining notes are on the crystal's structure and ground state.", "The crystal lies 17 meV per atom above another structure of this formula, a measured one (COD 2106385) in space group R-3m."]}, "run_times": {"this_property": ["Our DFT code, r²SCAN single point (6 atoms, 108 k-points): 4 s on 4 vCPUs (AMD EPYC).", "Our DFT code, HSE06 single point with band energies (6 atoms, 64 k-points, bands at 4 k-points): 15 s on 16 vCPUs (AMD EPYC).", "Our DFT code, r²SCAN single point with band energies (6 atoms, 216 k-points, bands at 4 k-points): 5 s on 4 vCPUs (AMD EPYC).", "Our DFT code, r²SCAN DFPT Γ-point phonons, permittivity and Born charges with their ground state (6 atoms, 108 k-points, 108-point k-mesh for the density and further k-points of its own for the field's response): 17 s on 4 vCPUs (AMD EPYC).", "pydefect, finite-size charge corrections, 19 runs: 2 to 3 s each on 4 vCPUs, summing to 40 s.", "Its runs, timed or not, include those on the perfect crystal, and the semilocal search for the defect's structures."]}}